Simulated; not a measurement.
{"material": "amorphous Hf₀.₇Y₀.₃O₁.₁₃N₀.₄₈ on monolayer WSe₂", "family": "amorphous insulators on monolayer channels", "design": {"channel": "WSe2", "host": "Hf", "guest": "Y", "share": 0.3, "nitrogen": 0.3}, "what": "one periodic stack of amorphous Hf₀.₇Y₀.₃O₁.₁₃N₀.₄₈ and monolayer WSe₂, with two interfaces", "formula": "Hf33W12Y14H8N24O55Se24", "method": "A stack is periodic, with one perfect trigonal prismatic sheet of 12 formula units between the two faces of a film of the insulator. The film was melted and quenched alone by the learned potential PET-MAD, with every mass set to 25 u, and four hydrogens on each face, which extra anions balance (two H₂O in an oxide). Restraints kept it within 21 Å, the anions apart, and each hydrogen on an anion near its face. That potential, with D3's dispersion, laid the sheet on the film and set the stack's height. Then r²SCAN+rVV10 relaxed its atoms for up to about eight steps at Γ, and r²SCAN at one other k-point lined up the sheet and the film's middle by the potentials at their atoms. The insulator's edges are medians over 6 cells of the glass alone, which PET-MAD quenched and r²SCAN relaxed. They are from PBE0 with 1/ε∞ of exact exchange, in one snapshot of PET-MAD's zero-point and 300 K vibrations. The sheet is cut from the 2H crystal, as r²SCAN+rVV10 relaxes that. Its edges are the free sheet's in HSE06, each moved as spin–orbit coupling moves r²SCAN's. The code is our DFT code, but for the crystal, the spin–orbit shifts and the glass's ε∞, which are VASP's.", "check_against_measurements": {"summary": "This method failed its check, against 20 barriers for holes by photoemission on MoS₂ and WS₂ of one or more layers. A change of insulator was 1.31 eV off (root mean square), where 0.5 was allowed and predicting no change gives 1.28. The values were 1.0 eV off, and the worst, one each of TiO₂ and ZnO, 2.5 eV. Three changes of channel on silica were 0.95 eV off, against 0.57. Six conduction edges by internal photoemission were from 0.4 eV too low to 1.4 eV too high. These figures are from before hydrogen was tethered to the anions in the melt. The channel's gap, which the barrier for electrons subtracts, is unchecked, as are the density, the permittivity and the bonds.", "properties": {}}, "caveats": ["The barriers rest on the dipoles of the film's faces, which the potential and the assumed amount of hydrogen set, and the standard errors leave that out. The potential feels no long-range field, and nothing keeps a film unpolarised. So a stack's barriers are for the film's middle, between faces whose own can differ by 2 eV. An insulator that is grown on a sheet may meet it quite differently, and its screening of the sheet's gap isn't included.", "A stack has a gap if r²SCAN gives it over 0.3 eV at its one k-point. The others are averaged in, and the mean is unsound if they are the majority.", "By our own rule, a cell is partly crystallised if its cations' strongest Bragg peak is over half a perfect crystal's. Glassy ones have 0.15 to 0.4 of it, and some lie between.", "The hybrid's gaps of these glasses can miss those of real films by about 2 eV either way. Silica's is 9.9 eV against a measured 8.9 (Afanas'ev and Stesmans, 2000).", "The quick quench leaves defects in some films, such as molecules of water, or silicon with under four anions."], "this_stack": {"electron_barrier_ev": 1.226, "hole_barrier_ev": 1.237, "r2scan_gap_at_one_k_point_ev": 2.099}, "mean_of_all_stacks": {"electron_barrier_ev": 1.476, "hole_barrier_ev": 0.987, "percent_with_a_gap": 100.0}, "partly_crystallised": false, "strongest_bragg_peak_of_the_cations": 0.272, "closest_pair_across_without_hydrogen": {"atoms": "Se–O", "angstrom": 2.96}, "hydrogens_on_no_anion": 0, "oxygens_with_two_or_more_hydrogens": 0, "quench_ps": 13.8, "structure_from_learned_potential": {"lattice_angstrom": [[11.424, 0.0, 0.0], [-5.712, 9.894, 0.0], [0.0, 0.0, 27.088]], "sites_fractional": [["W", 0.1523, 0.6655, 0.0524], ["Se", 0.8195, 0.3326, 0.9909], ["Se", 0.8187, 0.3324, 0.1135], ["W", 0.3169, 0.9975, 0.0529], ["Se", 0.9865, 0.6653, 0.9904], ["Se", 0.9856, 0.6662, 0.1134], ["W", 0.1519, 0.1658, 0.0522], ["Se", 0.819, 0.8321, 0.9904], ["Se", 0.8199, 0.8326, 0.1116], ["W", 0.3188, 0.4998, 0.0524], ["Se", 0.9864, 0.1665, 0.9903], ["Se", 0.9849, 0.1655, 0.1134], ["W", 0.4857, 0.8321, 0.0525], ["Se", 0.1527, 0.4995, 0.9907], ["Se", 0.152, 0.4989, 0.1139], ["W", 0.4851, 0.3335, 0.0527], ["Se", 0.1532, 0.0, 0.9905], ["Se", 0.151, 0.9988, 0.1138], ["W", 0.6514, 0.6646, 0.0516], ["Se", 0.3188, 0.3335, 0.9914], ["Se", 0.3182, 0.3326, 0.1139], ["W", 0.8194, 0.0003, 0.0514], ["Se", 0.4852, 0.6659, 0.9907], ["Se", 0.4866, 0.6658, 0.1137], ["W", 0.6521, 0.1659, 0.052], ["Se", 0.3194, 0.8321, 0.9915], ["Se", 0.319, 0.8318, 0.1141], ["W", 0.8191, 0.4993, 0.052], ["Se", 0.4815, 0.1649, 0.9921], ["Se", 0.4852, 0.1656, 0.1137], ["W", 0.9872, 0.8325, 0.0515], ["Se", 0.6517, 0.4979, 0.9905], ["Se", 0.6529, 0.5002, 0.1136], ["W", 0.986, 0.3326, 0.0521], ["Se", 0.6516, 0.999, 0.9907], ["Se", 0.6531, 0.9997, 0.1132], ["Hf", 0.7985, 0.1606, 0.3334], ["N", 0.452, 0.2441, 0.6289], ["O", 0.1659, 0.1174, 0.6895], ["Y", 0.7755, 0.9311, 0.5654], ["O", 0.3378, 0.3211, 0.3384], ["O", 0.1768, 0.7352, 0.4428], ["O", 0.4619, 0.4271, 0.438], ["O", 0.6323, 0.5537, 0.3146], ["Hf", 0.5123, 0.5637, 0.7408], ["Hf", 0.1213, 0.2826, 0.57], ["O", 0.2768, 0.9214, 0.8857], ["Hf", 0.5829, 0.3645, 0.4698], ["O", 0.6138, 0.9531, 0.5357], ["O", 0.923, 0.4134, 0.7334], ["N", 0.1813, 0.3994, 0.4074], ["Hf", 0.3288, 0.2973, 0.6675], ["N", 0.1377, 0.8339, 0.7752], ["Y", 0.0619, 0.4919, 0.3505], ["O", 0.956, 0.6313, 0.5381], ["O", 0.7215, 0.6132, 0.743], ["O", 0.7229, 0.3699, 0.5366], ["Hf", 0.9644, 0.64, 0.4558], ["Hf", 0.9842, 0.0359, 0.6568], ["Hf", 0.9221, 0.767, 0.7822], ["O", 0.9626, 0.4195, 0.6225], ["N", 0.0776, 0.2138, 0.498], ["O", 0.8423, 0.2235, 0.5171], ["Y", 0.6401, 0.1159, 0.8161], ["O", 0.7919, 0.1965, 0.4034], ["Y", 0.3408, 0.9267, 0.4734], ["Hf", 0.7809, 0.4678, 0.7485], ["Hf", 0.5072, 0.0771, 0.6455], ["Hf", 0.6384, 0.143, 0.537], ["N", 0.358, 0.2764, 0.8651], ["Y", 0.755, 0.4869, 0.3581], ["O", 0.3155, 0.4485, 0.5195], ["N", 0.6936, 0.2162, 0.6115], ["N", 0.6438, 0.3136, 0.7881], ["Hf", 0.9187, 0.1683, 0.455], ["O", 0.6769, 0.7466, 0.4003], ["O", 0.5768, 0.6207, 0.8233], ["Hf", 0.9245, 0.4202, 0.5434], ["O", 0.9215, 0.8138, 0.3358], ["Y", 0.5794, 0.8073, 0.464], ["O", 0.9095, 0.5869, 0.8011], ["O", 0.1883, 0.615, 0.6966], ["O", 0.7254, 0.824, 0.2245], ["O", 0.0145, 0.2814, 0.3193], ["O", 0.4955, 0.3597, 0.5395], ["N", 0.5398, 0.9158, 0.6405], ["O", 0.3997, 0.6689, 0.4173], ["Hf", 0.4188, 0.8328, 0.5792], ["Hf", 0.8761, 0.8899, 0.3935], ["Hf", 0.7689, 0.6532, 0.5298], ["Hf", 0.285, 0.3076, 0.7998], ["O", 0.2097, 0.7426, 0.5995], ["Y", 0.8091, 0.7058, 0.6666], ["O", 0.4979, 0.7093, 0.318], ["O", 0.0882, 0.1982, 0.7993], ["O", 0.5288, 0.942, 0.4265], ["O", 0.6268, 0.7113, 0.5301], ["Hf", 0.1382, 0.2497, 0.3594], ["N", 0.8353, 0.37, 0.316], ["N", 0.9946, 0.8319, 0.4354], ["O", 0.8057, 0.9873, 0.3368], ["N", 0.416, 0.068, 0.8071], ["N", 0.6291, 0.1335, 0.7114], ["Hf", 0.5529, 0.1205, 0.3995], ["Hf", 0.3016, 0.8536, 0.8232], ["Hf", 0.4728, 0.1748, 0.7448], ["N", 0.5976, 0.1771, 0.8879], ["N", 0.0296, 0.8754, 0.636], ["N", 0.5374, 0.1592, 0.4764], ["Hf", 0.4035, 0.1225, 0.8789], ["Hf", 0.2674, 0.3228, 0.4643], ["Hf", 0.6675, 0.9493, 0.6965], ["O", 0.2018, 0.1613, 0.5837], ["N", 0.9534, 0.9162, 0.7267], ["O", 0.9929, 0.4759, 0.4726], ["N", 0.5851, 0.7696, 0.7368], ["O", 0.1936, 0.9408, 0.529], ["Y", 0.4695, 0.5563, 0.3743], ["Hf", 0.8228, 0.2794, 0.6743], ["Y", 0.0631, 0.0045, 0.4882], ["O", 0.2116, 0.6563, 0.8091], ["Y", 0.1202, 0.8231, 0.3687], ["O", 0.3422, 0.4912, 0.7803], ["O", 0.7456, 0.0229, 0.7783], ["O", 0.2056, 0.7035, 0.3341], ["O", 0.2903, 0.1631, 0.4811], ["N", 0.7042, 0.5807, 0.5977], ["O", 0.8202, 0.9716, 0.4708], ["O", 0.5064, 0.8837, 0.8295], ["Hf", 0.1367, 0.9135, 0.7046], ["O", 0.8759, 0.1235, 0.6923], ["O", 0.3759, 0.7676, 0.5074], ["O", 0.9126, 0.8459, 0.543], ["O", 0.594, 0.3143, 0.3932], ["N", 0.7555, 0.5489, 0.4624], ["N", 0.2255, 0.385, 0.6335], ["Y", 0.7104, 0.7889, 0.2974], ["Hf", 0.0869, 0.6189, 0.7548], ["N", 0.8448, 0.8725, 0.8199], ["O", 0.7354, 0.4181, 0.6755], ["Y", 0.4219, 0.8199, 0.356], ["N", 0.3981, 0.3059, 0.7408], ["Y", 0.2227, 0.5752, 0.4747], ["Hf", 0.3576, 0.1575, 0.5547], ["O", 0.594, 0.0604, 0.3329], ["O", 0.4873, 0.5085, 0.6694], ["Hf", 0.0819, 0.8032, 0.578], ["O", 0.3427, 0.0168, 0.6954], ["O", 0.9497, 0.1181, 0.5948], ["N", 0.4332, 0.0261, 0.5693], ["O", 0.7755, 0.8829, 0.6461], ["O", 0.3462, 0.9897, 0.3893], ["O", 0.9676, 0.6854, 0.7091], ["O", 0.377, 0.6494, 0.6032], ["O", 0.9617, 0.5954, 0.3827], ["Y", 0.4713, 0.5364, 0.5832], ["Hf", 0.6459, 0.3786, 0.6074], ["Hf", 0.9277, 0.038, 0.776], ["N", 0.0318, 0.0989, 0.4059], ["Hf", 0.6359, 0.8196, 0.8083], ["O", 0.1204, 0.4678, 0.5526], ["Hf", 0.1829, 0.5441, 0.6307], ["H", 0.8419, 0.3885, 0.2786], ["H", 0.3918, 0.2816, 0.3481], ["H", 0.5763, 0.4982, 0.2879], ["H", 0.7374, 0.8376, 0.1896], ["H", 0.3538, 0.3247, 0.8963], ["H", 0.6666, 0.2281, 0.9147], ["H", 0.6192, 0.3448, 0.8198], ["H", 0.4972, 0.564, 0.8424]]}, "structure_after_r2scan": {"lattice_angstrom": [[11.424, 0.0, 0.0], [-5.712, 9.894, 0.0], [0.0, 0.0, 27.088]], "sites_fractional": [["W", 0.1114, 0.65, 0.0484], ["Se", 0.78, 0.3184, 0.9871], ["Se", 0.778, 0.3174, 0.1093], ["W", 0.276, 0.9822, 0.0481], ["Se", 0.9457, 0.6502, 0.9859], ["Se", 0.9445, 0.6517, 0.1094], ["W", 0.1114, 0.1501, 0.0478], ["Se", 0.778, 0.8175, 0.9853], ["Se", 0.7786, 0.8176, 0.1072], ["W", 0.278, 0.4849, 0.0483], ["Se", 0.9457, 0.1517, 0.9858], ["Se", 0.9443, 0.1495, 0.1093], ["W", 0.4458, 0.8182, 0.048], ["Se", 0.1119, 0.4845, 0.9863], ["Se", 0.1116, 0.484, 0.1102], ["W", 0.4445, 0.3187, 0.0481], ["Se", 0.1126, 0.9848, 0.9853], ["Se", 0.1104, 0.9833, 0.1095], ["W", 0.6108, 0.6499, 0.0471], ["Se", 0.2775, 0.3186, 0.9866], ["Se", 0.2776, 0.3174, 0.1097], ["W", 0.7775, 0.9849, 0.0469], ["Se", 0.444, 0.6511, 0.986], ["Se", 0.4462, 0.6515, 0.1095], ["W", 0.6116, 0.1499, 0.0475], ["Se", 0.2776, 0.8156, 0.9868], ["Se", 0.2785, 0.8171, 0.1099], ["W", 0.778, 0.4848, 0.0478], ["Se", 0.4423, 0.1499, 0.9872], ["Se", 0.4445, 0.1505, 0.1091], ["W", 0.9462, 0.8181, 0.0469], ["Se", 0.6113, 0.4834, 0.9856], ["Se", 0.6115, 0.485, 0.1095], ["W", 0.9462, 0.3178, 0.0482], ["Se", 0.6105, 0.9843, 0.9852], ["Se", 0.6125, 0.9848, 0.1095], ["Hf", 0.8159, 0.165, 0.3361], ["N", 0.4582, 0.2481, 0.6311], ["O", 0.1738, 0.1165, 0.6926], ["Y", 0.7887, 0.9349, 0.5637], ["O", 0.3549, 0.3312, 0.3417], ["O", 0.1909, 0.7432, 0.4442], ["O", 0.4764, 0.4274, 0.4387], ["O", 0.6516, 0.5608, 0.3161], ["Hf", 0.5213, 0.5527, 0.743], ["Hf", 0.1083, 0.2832, 0.5753], ["O", 0.2817, 0.9238, 0.8871], ["Hf", 0.5952, 0.3625, 0.4715], ["O", 0.6245, 0.9587, 0.5388], ["O", 0.9311, 0.409, 0.7317], ["N", 0.1901, 0.3982, 0.4127], ["Hf", 0.3315, 0.2997, 0.6673], ["N", 0.1401, 0.8315, 0.7778], ["Y", 0.0749, 0.4927, 0.3551], ["O", 0.9664, 0.6319, 0.5382], ["O", 0.7324, 0.6092, 0.7446], ["O", 0.732, 0.372, 0.5371], ["Hf", 0.9774, 0.6434, 0.456], ["Hf", 0.0008, 0.0274, 0.6549], ["Hf", 0.9205, 0.7629, 0.782], ["O", 0.9812, 0.4068, 0.6218], ["N", 0.0986, 0.2247, 0.5037], ["O", 0.8605, 0.2292, 0.5218], ["Y", 0.6393, 0.1133, 0.8139], ["O", 0.816, 0.2049, 0.4056], ["Y", 0.3537, 0.939, 0.4751], ["Hf", 0.7818, 0.4531, 0.7474], ["Hf", 0.5212, 0.0884, 0.6509], ["Hf", 0.6503, 0.1489, 0.5397], ["N", 0.3595, 0.2766, 0.8648], ["Y", 0.7683, 0.489, 0.3602], ["O", 0.3445, 0.48, 0.517], ["N", 0.7055, 0.227, 0.6141], ["N", 0.6394, 0.3206, 0.7934], ["Hf", 0.9417, 0.1838, 0.4582], ["O", 0.6913, 0.7541, 0.4042], ["O", 0.5873, 0.6205, 0.8248], ["Hf", 0.9368, 0.4277, 0.5434], ["O", 0.9347, 0.8183, 0.3383], ["Y", 0.5905, 0.8167, 0.4652], ["O", 0.9124, 0.5791, 0.7976], ["O", 0.1967, 0.6165, 0.6976], ["O", 0.7547, 0.8411, 0.2257], ["O", 0.0325, 0.2853, 0.3228], ["O", 0.4992, 0.3565, 0.5409], ["N", 0.5501, 0.9262, 0.6454], ["O", 0.4135, 0.6721, 0.4185], ["Hf", 0.4322, 0.8438, 0.5815], ["Hf", 0.8904, 0.8961, 0.396], ["Hf", 0.7801, 0.6601, 0.5274], ["Hf", 0.281, 0.3123, 0.8017], ["O", 0.2216, 0.7492, 0.6], ["Y", 0.8174, 0.6907, 0.6667], ["O", 0.5191, 0.7162, 0.32], ["O", 0.0838, 0.1988, 0.7979], ["O", 0.5361, 0.9441, 0.4257], ["O", 0.6412, 0.7199, 0.529], ["Hf", 0.155, 0.2542, 0.3634], ["N", 0.8508, 0.3726, 0.3192], ["N", 0.0081, 0.8362, 0.4377], ["O", 0.8224, 0.9909, 0.3386], ["N", 0.4169, 0.0634, 0.8071], ["N", 0.6445, 0.1801, 0.7146], ["Hf", 0.5605, 0.1222, 0.3984], ["Hf", 0.3041, 0.8517, 0.8249], ["Hf", 0.4715, 0.1845, 0.7484], ["N", 0.5979, 0.1711, 0.888], ["N", 0.0417, 0.8734, 0.637], ["N", 0.5592, 0.1618, 0.4753], ["Hf", 0.4059, 0.1231, 0.878], ["Hf", 0.2892, 0.3359, 0.4697], ["Hf", 0.6802, 0.9258, 0.6938], ["O", 0.1937, 0.1579, 0.5913], ["N", 0.9584, 0.9114, 0.7262], ["O", 0.0046, 0.4759, 0.4722], ["N", 0.591, 0.757, 0.7363], ["O", 0.2065, 0.9487, 0.5327], ["Y", 0.4931, 0.5655, 0.3772], ["Hf", 0.8371, 0.2709, 0.6751], ["Y", 0.078, 0.0128, 0.4897], ["O", 0.2137, 0.654, 0.8111], ["Y", 0.134, 0.8267, 0.3699], ["O", 0.354, 0.499, 0.7857], ["O", 0.7369, 0.012, 0.7729], ["O", 0.2186, 0.7035, 0.3373], ["O", 0.3045, 0.1684, 0.4856], ["N", 0.7136, 0.5858, 0.5937], ["O", 0.8365, 0.9842, 0.4742], ["O", 0.5088, 0.8827, 0.8284], ["Hf", 0.1454, 0.9088, 0.7076], ["O", 0.8811, 0.1143, 0.6946], ["O", 0.389, 0.7805, 0.5092], ["O", 0.9277, 0.8503, 0.5437], ["O", 0.6039, 0.3165, 0.3935], ["N", 0.7682, 0.5482, 0.4612], ["N", 0.2421, 0.396, 0.6312], ["Y", 0.7315, 0.7964, 0.2982], ["Hf", 0.0908, 0.6169, 0.7561], ["N", 0.8466, 0.8741, 0.8174], ["O", 0.7578, 0.4545, 0.6716], ["Y", 0.4352, 0.8204, 0.3567], ["N", 0.3945, 0.3126, 0.7427], ["Y", 0.2389, 0.585, 0.477], ["Hf", 0.3569, 0.1594, 0.5616], ["O", 0.6117, 0.064, 0.334], ["O", 0.5006, 0.506, 0.6702], ["Hf", 0.0894, 0.8047, 0.5779], ["O", 0.354, 0.0215, 0.6988], ["O", 0.9451, 0.1174, 0.6002], ["N", 0.4474, 0.0379, 0.5715], ["O", 0.7837, 0.8717, 0.6441], ["O", 0.3551, 0.9968, 0.3894], ["O", 0.9884, 0.6919, 0.7081], ["O", 0.3969, 0.6633, 0.6062], ["O", 0.9758, 0.6004, 0.3837], ["Y", 0.4823, 0.5441, 0.5838], ["Hf", 0.6539, 0.3847, 0.6084], ["Hf", 0.9277, 0.0387, 0.772], ["N", 0.0454, 0.103, 0.4096], ["Hf", 0.6382, 0.8172, 0.8076], ["O", 0.1356, 0.4815, 0.5526], ["Hf", 0.1999, 0.5563, 0.6309], ["H", 0.8579, 0.3887, 0.2818], ["H", 0.4091, 0.2925, 0.3524], ["H", 0.5906, 0.5025, 0.2909], ["H", 0.7664, 0.8586, 0.1911], ["H", 0.4007, 0.3519, 0.8906], ["H", 0.674, 0.2526, 0.9052], ["H", 0.6208, 0.3618, 0.8237], ["H", 0.4994, 0.569, 0.84]]}, "definitions": "The barrier for holes is the channel's valence edge less the insulator's, and that for electrons is the insulator's conduction edge less the channel's. By our own rule, the glass's valence edge passes over one filled level for every 20 anions, which in oxides usually puts it 0.2 to 0.7 eV under the highest, and with nitrogen can put it further. Its conduction edge passes over up to as many empty levels that are spread over fewer than ten atoms.", "run_times": ["r²SCAN and HSE06 on the channel in our DFT code, 2 runs (3 to 12 atoms): 24 to 45 s each on 16 vCPUs (AMD EPYC, Intel Xeon).", "melt, quench and vibrations of the glass with PET-MAD, 6 runs (104 atoms): 1,529 to 2,790 s each on 4 vCPUs (AMD EPYC).", "r²SCAN relaxation of the glass in our DFT code, 6 runs (104 atoms): 143 to 904 s each on 16 vCPUs (AMD EPYC, Intel Xeon).", "levels of the glass in our DFT code, once with HSE06 and twice with dielectric-dependent PBE0, 6 runs (104 atoms): 432 to 828 s each on 16 vCPUs (AMD EPYC, Intel Xeon).", "melt and quench of the film with PET-MAD, 16 runs (134 atoms): 1,832 to 3,941 s each on 4 vCPUs (AMD EPYC).", "relaxation of the sheet on the film with PET-MAD and D3, 16 runs (170 atoms): 437 to 946 s each on 4 vCPUs (AMD EPYC).", "r²SCAN+rVV10 relaxation of the stack in our DFT code, 16 runs (170 atoms): 100 to 447 s each on 16 vCPUs (AMD EPYC, Intel Xeon)."]}